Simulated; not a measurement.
{"formula": "CuAlSe2", "space_group": "I-42d", "property": "relaxed structure and ground state", "method": {"name": "PBE+D3", "program": "dft", "in_general": "The crystal is relaxed with density functional theory in a plane-wave PAW code, using PBE+D3, with spin. That is PBE, a GGA functional, with the D3(BJ) correction for dispersion forces. DFT starts from a learned potential's guess (PET-MAD or PET-OMat) where that lies near the starting structure, and from the starting structure too where the guess goes far. A few collinear magnetic orders are tried wherever a moment survives, and the relaxation keeps the starting symmetry unless such an order lowers it. All this is at 0 K, for perfectly ordered crystals, without zero-point energy, spin–orbit coupling or a Hubbard U."}, "structure": {"cell": {"a": 5.57, "c": 11.018}, "sites": [["Cu", "4a", 0, 0, 0], ["Al", "4b", 0, 0, 0.5], ["Se", "8d", 0.2503, 0.25, 0.125]], "relaxed_in": "PBE+D3", "starting_structure": "a measured one from the Crystallography Open Database", "before_relaxation": {"space_group": "I-42d", "cell": {"a": 5.617, "c": 10.922}, "sites": [["Cu", "4a", 0, 0, 0], ["Al", "4b", 0, 0, 0.5], ["Se", "8d", 0.26, 0.25, 0.125]]}}, "values": {"volume_Å3_per_atom": 21.36, "density_g_per_cm3": 4.83, "formation_energy_eV_per_atom": -0.567, "band_gap_eV": 1.04, "least_direct_gap_eV": 1.04, "magnetic_order": "none"}, "measured": ["Measured at an unlisted temperature: a = 5.617 Å and c = 10.922 Å (Hahn et al., Zeitschrift für anorganische und allgemeine Chemie 271, 153, 1953; COD 1542202). The relaxed volume is 0.8% smaller. In the measured cell, the relaxed fractional coordinates put every atom within 0.06 Å of its measured place."], "notes_on_the_results": {"notes": ["Relaxed CuAlSe₂: space group I-42d, 8 atoms in the primitive cell, 21.36 Å³ per atom, 4.83 g/cm³", "Neighbours: Cu has 4 Se at 2.40 Å [CuSe₄ tetrahedron]. Al has 4 Se at 2.40 Å [AlSe₄ tetrahedron]. Se has 2 Al at 2.40 Å and 2 Cu at 2.40 Å. The shortest Cu–Cu distance is 3.92 Å, Cu–Al 3.92 Å and Al–Al 3.92 Å.", "Formation energy: −0.567 eV per atom, from fcc Cu (space group Fm-3m), fcc Al (space group Fm-3m) and trigonal Se (space group P3_121).", "Magnetism: no moments survive from a start with parallel spins.", "Band gap (PBE+D3): 1.04 eV, direct, at Γ."]}, "run_times": {"this_calculation": ["PBE+D3 single point, 2 runs (8 atoms): 7 s (75 k-points, spin-polarised) and 7 s (245 k-points) on 4 vCPUs.", "PBE+D3 relaxation (8 atoms, 75 k-points, 5 steps): 8 s on 4 vCPUs (AMD EPYC).", "PBE+D3 single point with band energies, 2 runs (8 atoms, 75 k-points): 6 s (bands at 11 k-points) and 7 s (bands at 38 k-points) on 4 vCPUs (AMD EPYC).", "s-dftd3, D3 dispersion energies at several volumes (8 atoms): 1 s on 4 vCPUs (AMD EPYC).", "Together these used 2.4 vCPU-minutes."]}}